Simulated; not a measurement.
{"formula": "NiInSe2", "space_group": "Cc", "property": "plasma frequency and Fermi velocity", "method": {"name": "r²SCAN", "program": "The DFT code and BoltzTraP2 26.3.1", "known_error": "In our tests on 28 metals, its plasma frequencies missed the measured ones by 13% in the median and were mostly too high, most of all in the magnets Fe and FeSn, at 1.7 and 2.6 times the measured."}, "notes": ["BoltzTraP2 interpolated the bands from 826 irreducible k-points. The sums over the Fermi surface are at 300 K, without spin–orbit coupling. The plasma frequency is Drude's, unscreened. All electrons are taken to have one mean free path λ, which isn't calculated. Correlations that make electrons heavier are left out.", "These are the figures of the magnetic order that is given, and can change much with that order.", "The remaining notes are on the crystal's structure and ground state.", "Without a U, r²SCAN can turn an insulating sulfide or selenide with moments into a metal, as r²SCAN did GaV₄S₈ in our tests, though most such metals had no gap in HSE06 either.", "r²SCAN can give a metal moments that are too large, or that the real one lacks, and can choose the wrong order."], "caution": "Some of these results are doubtful; see the notes after them.", "values": {"plasma_frequency_eV": 0.6, "rms_fermi_velocity_1e5_m_per_s": 1.56, "resistivity_times_mean_free_path_1e-16_ohm_m2": 259, "lowest_plasma_frequency_eV": 0.52, "highest_plasma_frequency_eV": 0.68, "resistivity_times_mean_free_path_along_best_axis_1e-16_ohm_m2": 223, "resistivity_times_mean_free_path_along_worst_axis_1e-16_ohm_m2": 294, "spin_polarisation_of_current_percent": -41}, "structure": {"cell": {"a": 8.3, "b": 8.072, "c": 7.026, "beta": 125.3}, "sites": [["Ni", "4a", 0, 0.1133, 0], ["In", "4a", 0.0086, 0.3777, 0.5], ["Se", "4a", 0.12, 0.1106, 0.7658], ["Se", "4a", 0.1537, 0.3475, 0.2512]], "relaxed_in": "r²SCAN", "starting_structure": "a calculated one from the Alexandria database"}, "ground_state": {"method": "r²SCAN", "program": "dft", "energy_above_hull_meV_per_atom": 80, "magnetic_order": "ferromagnetic"}, "notes_on_the_results": {"notes": ["The plasma frequency is 0.68 eV at 10° from a, 0.59 at 10° from the normal to the ab plane and 0.52 along b, with a root mean square of 0.60.", "The resistivity times λ is 223 × 10⁻¹⁶ Ω m² at 4° from the normal to the bc plane, 269 at 4° from c and 294 along b, with a harmonic mean of 259.", "The mean plasma frequency is 0.32 eV for the majority spin and 0.50 eV for the minority spin, which add in squares. In these sums the two spins have 0.00 and 0.13 states per eV and atom. With one relaxation time, the current's spin polarisation is 41%, in favour of the minority spin.", "In this method it has few carriers, whose number rests on a slight overlap of the bands, so these figures are only rough.", "The remaining notes are on the crystal's structure and ground state.", "The crystal's relaxation began in space group I-42d with 8 atoms in the primitive cell, and didn't keep that symmetry."]}, "run_times": {"this_property": ["r²SCAN single point with band energies, 5 runs (8 atoms, 420 k-points, spin-polarised): from 30 s (bands at 113 k-points) to 95 s (bands at 826 k-points) on 16 vCPUs (AMD EPYC), summing to 5.6 min.", "BoltzTraP2, band interpolation and Boltzmann transport, 3 runs (8 atoms, 8 bands): from 4 s (113 irreducible k-points) to 6 s (826 irreducible k-points) on 4 vCPUs (AMD EPYC), summing to 15 s.", "Together these used 91 vCPU-minutes."]}}